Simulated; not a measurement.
{"property": "capture of carriers at a defect's level", "host": "monoclinic HfO₂", "formula": "HfO2", "space_group": "P2_1/c", "defect": "Ba on a site of Hf next to Mg on a site of Hf", "symbol": "Ba_Hf–Mg_Hf", "level": "(0/-1)", "series": ["Capture at the levels of Ba_Hf–Mg_Hf in monoclinic HfO₂", "Capture at the (0/-1) level of Ba_Hf in monoclinic HfO₂, alone and with a neighbouring defect", "Capture at the (0/-1) level of Mg_Hf in monoclinic HfO₂, alone and with a neighbouring defect"], "method": "Every value is calculated by DFT, and not measured, in our plane-wave PAW DFT code. Each is under its method's name: the screened hybrid HSE06; DD-r²SCAN, which is r²SCAN with a share of 1/ε∞ = 0.22 of unscreened exact exchange; the middle-range hybrid HISS; or plain r²SCAN, whose gap is too narrow. The cell has 144 sites, on r²SCAN's lattice, with one mean-value k-point and smooth cutoffs centred on 510 eV (HSE06 and HISS) and 540 eV (DD-r²SCAN and r²SCAN). Each charge's start came from a search of many sites, shapes and spins in r²SCAN and HSE06, on an earlier build. HSE06 relaxed those starts. To find two states that a downhill path joins, one charge's structure is then given the other charge and relaxed. Each method relaxed both states at those spins, and followed each along the line through the minima, with closed shells kept unpolarised. Lower electronic states were searched for at both minima's structures, and not at the other points. The points take a looser SCF tolerance than the default, which moved a test's energy by under 0.2 meV. Where the carrier leaves its orbital on the defect, the difference of the two curves is extended as a straight line. Levels have Kumagai and Oba's correction (Phys. Rev. B 89, 195205), and count from that method's own band edges. The ions beyond the cell are added, as a second vibration that a point charge displaces, to the relaxation energies, Huang–Rhys factors, light, barriers and cross-sections. Cross-sections follow Alkauskas, Yan and Van de Walle (Phys. Rev. B 90, 075202), on each method's anharmonic curves. All take HSE06's electron–phonon coupling with the bands within 26 meV of the edge, uncorrected for the cell's charge, and a point charge's Sommerfeld factor at HSE06's harmonic mean mass. That analysis is by our own code. There is no spin–orbit coupling, dispersion term, vibrational entropy or narrowing of the gap by vibrations.", "lab_check": {"result": "This kind missed most of the marks that were set before it was compared with measurements. Only its levels passed. The figures are HSE06's, mostly for Si, Ge and GaN, and no gate oxide or silicon nitride was checked.", "levels": "Passed in HSE06 and DD-r²SCAN, and missed in the other two. 55 of 57 were found, and missed by 0.13 eV on average (10% of the gap), and by up to 0.67. DD-r²SCAN's missed by 0.13, HISS's by 0.18 and r²SCAN's by 0.28. Differences within a host missed by 0.14 eV, which is 90% of their mean size, though those over 0.2 eV had the right sign in 93% of pairs. The only three in oxides (Ga₂O₃ and ZnO) were all about 0.4 eV too shallow (34 to 71% of their depth). HSE06's gaps of GaN and AlN are 8% too narrow, and the other hybrids' 5 to 16% too wide. Oxides' gaps may be further off.", "relaxation_energies": "Missed. 20 were too large by 0.17 eV on average (53% of the measured mean), as an offset and not a factor, and the other hybrids' were larger still. In GaN about 0.07 eV of that comes from how the measured ones are defined. Changes within a host were good to 28%, and those over 0.1 eV had the right sign in 96% of pairs. Ten phonon energies were 37% too low, largely as they leave out the ions beyond the cell.", "light": "Missed. All 16 energies were too low, by 0.45 eV on average (17%; DD-r²SCAN's missed by 12% and HISS's by 11%) and by up to 1.3 in ZnO, though changes over 0.2 eV within a host all had the right sign. Ten widths in GaN were within 11% on average, but their order was unreliable.", "cross_sections": "Missed badly. 30 of 44 got a value. The 16 that release under three times their relaxation energy were off by a median factor of 10, and by up to 10⁵. The other 14 were off by a median factor of about 6,000, and by up to 10¹⁰ or more, nearly all too low, as were all 7 at attractive centres.", "barriers": "Missed. The cross-sections' own had a value for only 11, which missed by 0.02 eV on average, or as much as their size. Of the 16 classical barriers on the curves, 8 were under 0.1 eV, and the rest were 0.12 to 2.3 eV. So a high barrier or a small cross-section here doesn't show that the real capture is slow."}, "known_error": "A random sample, of 69 levels of 25 defects, was repeated in HSE06 in a cell about twice as large, at one k-point. In gaps over 2 eV the levels moved by 0.3% of the gap on average, the relaxation energies by 1.5% of their mean and the barriers by 5% of theirs. In narrower gaps those were 1.3%, 7% and 27%, the last mostly in a few cases. Cross-sections typically moved under twofold, but at worst by over 10⁵ (in Ge). By the later, fuller set of those repeats, about one in nine distances between the minima, and one in seven Huang–Rhys factors, moved by 10% or more. Searching 26 crossings in all coordinates changed their barriers by about 20% of their mean, and lowered 5 by over 0.1 eV. In a small cell, VASP's HSE06 repeated 172 sums of the two relaxation energies to 0.3% of their mean in the wider gaps, and to 0.5% in the narrower. In one more it ended in another electronic state, and was 55% higher. A barrier that rests on an extended curve is rough. Searching 61 defects again, with three times the random moves, found a lower state at 7 of their 183 stable charges (4%).", "definitions": "Q is the mass-weighted distance along the straight line from the higher charge's minimum (x = 0) to the lower's (x = 1). A charge's relaxation energy is its energy at the other's structure above its own minimum. Its phonon energy is from the cell's curvature along Q about that minimum, and its Huang–Rhys factor counts the phonons in its relaxation. A barrier on the curves is the least classical energy at which the two states meet, with the carrier at its band's edge. Tunnelling or a crossing off the line can make a real activation energy far lower, and a repulsive centre's field adds to it. Marcus's is (released − λ)²/4λ, for the mean relaxation energy λ, where the two are within twofold. A capture is inverted if it releases more than the final charge's relaxation energy. Light's energies are vertical ones, between the level and that band's edge. They're given where they lie in the gap and both charges keep the carrier on the defect, and don't show that it glows. A width is at half height, for a Gaussian. It takes one vibration along the line for all those in the cell, and so is narrower than they would give wherever soft and stiff ones both take part. A cross-section is for direct capture by many phonons alone, into one final structure, and is the coefficient over √(3kT/m), with the density-of-states mass. It leaves out capture through excited or hydrogen-like states, other vibrations, Auger capture and light, so a real one can be far larger. The carrier is taken to be in its band, though many oxides trap holes by themselves. A host's atom between the sites, with an empty site beside it, has sometimes just swung aside by about 1 Å, with its bonds whole. A small v is a vacancy.", "notes_with_values_in_HSE06_unless_they_name_another_method": ["In this host HSE06 traps a hole with no defect, about 0.11 eV from its band's edge. So a defect binds one only by as much as its level is deeper than that.", "Some of these results are doubtful; see the notes after them."], "band_gap_eV": {"HSE06": 5.72, "DD-r²SCAN": 6.58, "HISS": 6.58, "r²SCAN": 4.59}, "level_above_valence_band_eV": {"HSE06": 1.5, "DD-r²SCAN": 1.73, "HISS": 1.99, "r²SCAN": 0.5}, "distance_between_the_minima_u½Å": {"HSE06": 5.05, "DD-r²SCAN": 5.35, "HISS": 5.47, "r²SCAN": 5.25}, "longest_move_of_an_atom_Å": {"HSE06": 0.78, "DD-r²SCAN": 0.81, "HISS": 0.83, "r²SCAN": 0.81}, "part_of_each_relaxation_energy_from_ions_beyond_the_cell_eV": 0.28, "states": [{"charge": 0, "net_spin_μB": 0, "structure_in_HSE06": "One O lies between the sites, with 1 O at 1.45 Å, 1 Mg at 2.00 Å, 2 Hf at 2.13 to 2.77 Å and 1 Ba at 2.71 Å. One O lies between the sites, with 1 O at 1.45 Å, 1 Hf at 2.09 Å and 1 Ba at 2.73 Å. One Ba lies 0.62 Å from a 7-fold site of Hf, with 9 O at 2.40 to 3.27 Å. One Mg lies 0.42 Å from a 7-fold site of Hf, with 6 O at 1.96 to 2.40 Å. A 3-fold site of O is empty, 3.61 Å from the O, 1.26 Å from the O and 1.87 Å from the Ba. A 3-fold site of O is empty, 1.19 Å from the O, 3.60 Å from the O and 1.55 Å from the Ba. The two empty sites are 2.83 Å apart.", "relaxation_is_a_rough_one_from_an_extended_curve_in": "HSE06, DD-r²SCAN, HISS and r²SCAN", "relaxation_energy_eV": {"HSE06": 2.38, "DD-r²SCAN": 2.57, "HISS": 3.29, "r²SCAN": 2.06}, "phonon_energy_meV": {"HSE06": 56, "DD-r²SCAN": 55, "HISS": 61, "r²SCAN": 50}, "Huang_Rhys_factor": {"HSE06": 41.0, "DD-r²SCAN": 45.0, "HISS": 53.0, "r²SCAN": 39.0}}, {"charge": -1, "net_spin_μB": 1, "structure_in_HSE06": "One O lies between the sites, with 1 O at 1.45 Å, 1 Mg at 2.01 Å, 2 Hf at 2.14 to 2.74 Å and 1 Ba at 2.67 Å. One Ba lies 0.65 Å from a 7-fold site of Hf, with 10 O at 2.37 to 3.36 Å. One Mg lies 0.43 Å from a 7-fold site of Hf, with 6 O at 1.96 to 2.41 Å. A 3-fold site of O is empty, 1.21 Å from the O, 1.48 Å from the Ba and 2.40 Å from the Mg.", "relaxation_is_a_rough_one_from_an_extended_curve_in": "HSE06 and HISS", "relaxation_energy_eV": {"HSE06": 4.54, "DD-r²SCAN": 4.58, "HISS": 5.09, "r²SCAN": 4.05}, "phonon_energy_meV": {"HSE06": 31, "DD-r²SCAN": 30, "HISS": 31, "r²SCAN": 27}, "Huang_Rhys_factor": {"HSE06": 140.0, "DD-r²SCAN": 140.0, "HISS": 160.0, "r²SCAN": 140.0}}], "electron_capture": {"reaction": "Ba_Hf–Mg_Hf(0) + e⁻ → Ba_Hf–Mg_Hf(-1)", "centre": "neutral", "energy_released_eV": {"HSE06": 4.22, "DD-r²SCAN": 4.85, "HISS": 4.59, "r²SCAN": 4.09}, "barrier_rests_on_an_extended_curve_in": "HSE06, DD-r²SCAN, HISS and r²SCAN", "barrier_on_the_curves_eV": {"HSE06": 0.01, "DD-r²SCAN": 0.0, "HISS": 0.02, "r²SCAN": 0.0}, "Marcus's_barrier_eV": {"HSE06": 0.04, "DD-r²SCAN": 0.11, "HISS": 0.01, "r²SCAN": 0.09}, "emitted_light_eV": {"DD-r²SCAN": 0.27}, "no_cross_section": "No usable electron–phonon coupling was obtained."}, "hole_capture": {"reaction": "Ba_Hf–Mg_Hf(-1) + h⁺ → Ba_Hf–Mg_Hf(0)", "centre": "attractive", "energy_released_eV": {"HSE06": 1.5, "DD-r²SCAN": 1.73, "HISS": 1.99, "r²SCAN": 0.5}, "barrier_rests_on_an_extended_curve_in": "r²SCAN", "Marcus's_barrier_eV": {"HSE06": 0.28, "DD-r²SCAN": 0.24, "HISS": 0.29, "r²SCAN": 0.53}, "absorbed_light_that_frees_the_carrier_eV": {"DD-r²SCAN": 6.31, "r²SCAN": 4.54}, "no_cross_section": "No usable electron–phonon coupling was obtained."}, "agreement_between_methods": {"the_level_lies": {"in the gap's lower half": "HSE06, DD-r²SCAN, HISS and r²SCAN"}, "the_lower_barrier_on_the_curves_is": {"the electron's": "HSE06, DD-r²SCAN, HISS and r²SCAN"}, "the_electron's_capture_is": {"not inverted": "HSE06 and HISS", "inverted": "DD-r²SCAN and r²SCAN"}, "the_hole's_capture_is": {"not inverted": "HSE06, DD-r²SCAN, HISS and r²SCAN"}, "range_of_λ_among_the_hybrids_as_percent_of_its_mean": 20}, "atoms_in_HSE06": {"orbital_that_takes_the_carrier": "By Löwdin's projections at x = 0.43 and one k-point, which can make like atoms differ, it has 47% on O2 (mostly p) and 38% on O4 (mostly p), and 2% on the half of the atoms that is furthest from the defect.", "bonds_and_near_distances_that_change_most_Å_from_0_to_-1": ["O4–O2 1.452 → 2.312", "Hf3–O2 2.954 → 2.258", "Hf4–O2 2.937 → 3.462", "O2–Ba1 2.733 → 2.412", "Hf6–O4 2.396 → 2.187", "O5–Ba1 3.512 → 3.359"], "columns": "atom | place at x = 0, in Å from the defect's middle | move to x = 1, in Å | moments at x = 0 and 1, in μB | Bader charges likewise", "nearest_atoms": ["O1 | 1.10 -1.14 0.71 | 0.02 0.01 -0.01 | 0.00 0.00 | -0.77 -0.77", "Ba1 | -1.16 0.09 -0.11 | -0.02 -0.14 0.02 | 0.00 0.05 | 1.59 1.60", "Mg1 | 1.17 -2.68 -0.57 | 0.00 0.00 0.00 | 0.00 0.00 | 1.76 1.76", "O2 | -0.58 2.74 0.21 | -0.06 -0.47 -0.62 | 0.00 0.65 | -0.71 -0.93", "O3 | 2.38 -1.16 1.40 | 0.01 0.02 0.00 | 0.00 0.00 | -0.77 -0.77", "O4 | -0.18 4.13 0.32 | 0.19 0.23 0.01 | 0.00 0.21 | -0.78 -1.24", "O5 | -0.67 -3.35 -0.60 | -0.01 0.02 0.01 | 0.00 0.00 | -1.42 -1.43", "O6 | 2.32 -3.93 -1.58 | 0.00 0.00 0.00 | 0.00 0.00 | -1.45 -1.45", "O7 | 0.33 -1.55 -2.11 | 0.01 -0.01 -0.01 | 0.00 0.00 | -1.41 -1.42", "Hf1 | 1.43 2.86 -0.34 | -0.10 0.07 0.01 | 0.00 -0.01 | 2.71 2.73", "Hf2 | 0.77 -0.11 2.55 | 0.00 0.03 -0.01 | 0.00 0.00 | 2.71 2.71", "O8 | 1.90 -3.80 1.10 | 0.00 0.01 0.00 | 0.00 0.00 | -1.43 -1.44", "Hf3 | -1.33 2.56 -2.64 | 0.03 -0.04 0.08 | 0.00 0.00 | 2.73 2.75", "O9 | -2.52 -1.34 -1.47 | -0.03 -0.04 -0.03 | 0.00 0.01 | -1.39 -1.38", "Hf4 | -2.13 2.41 2.68 | -0.02 -0.01 0.02 | 0.00 0.00 | 2.77 2.76", "Hf5 | -1.86 5.49 0.09 | 0.11 -0.04 0.01 | 0.00 0.00 | 2.75 2.77", "Hf6 | 0.74 5.04 2.33 | -0.01 -0.02 -0.05 | 0.00 0.01 | 2.76 2.76"]}, "curves_in_HSE06": {"columns": "x | Q in u½Å | the cell's energy in eV above its own minimum, of Ba_Hf–Mg_Hf(0) | of Ba_Hf–Mg_Hf(-1). Brackets mark a point that the curve leaves out, as one charge's electrons are changing their state there or before it, and a dash one that wasn't obtained.", "points": ["-0.43 | -2.15 | 2.634 | –", "-0.33 | -1.67 | 1.434 | –", "-0.23 | -1.17 | 0.632 | –", "-0.14 | -0.71 | 0.211 | (4.493)", "0.00 | 0.00 | 0.000 | (4.021)", "0.14 | 0.72 | 0.159 | 2.932", "0.29 | 1.44 | 0.536 | 1.853", "0.43 | 2.17 | 1.002 | 1.071", "0.57 | 2.89 | 1.442 | 0.552", "0.71 | 3.61 | 1.757 | 0.231", "0.86 | 4.33 | 1.926 | 0.056", "1.00 | 5.05 | (2.000) | 0.000", "1.23 | 6.20 | (2.101) | 0.148", "1.45 | 7.31 | (2.409) | 0.637", "1.64 | 8.30 | (3.026) | 1.418", "1.85 | 9.34 | – | 2.596"]}, "host_crystal": {"primitive_cell_Å": ["5.1136 0.0000 -0.0068", "0.0000 5.1816 0.0000", "-0.8647 0.0000 5.2237"], "supercell_matrix": [[-1, 2, -1], [1, 2, 1], [2, -1, -1]], "nearest_image_Å": 12.4, "means_over_directions_in_r²SCAN": {"optical_permittivity": 4.55, "static_permittivity": 17.6, "mean_longitudinal_optical_phonon_meV": 83}, "masses_of_one_band_and_valley_in_HSE06": {"electron": {"density_of_states": 1.6, "harmonic_mean": 1.3}, "hole": {"density_of_states": 3.1, "harmonic_mean": 2.7}}}, "notes_on_the_results": {"notes_with_values_in_HSE06_unless_they_name_another_method": ["This Ba_Hf–Mg_Hf(-1) lies 0.05 eV above the lowest that was found at that charge. The level between the two charges' lowest states is at 1.45 eV from the valence band's edge.", "Ba_Hf–Mg_Hf(-1) is never the lowest charge (a negative U), by at least 0.20 eV: 0 and -2 are equal at 1.25 eV from the valence band's edge.", "In HSE06, DD-r²SCAN, HISS and r²SCAN an atom moves by over 0.6 Å, so one straight vibration describes the change only roughly.", "In DD-r²SCAN and r²SCAN the carrier changes its orbital on the defect between the minima. The curves keep to one orbital, so barriers beyond that change are less sure."]}, "run_times": ["HSE06 relaxation and search for lower electronic states in our DFT code, 3 runs (144 atoms): 33 to 56 s each on one H100.", "HSE06 in our DFT code: both charges' relaxations, the points of both curves, and the searches for lower electronic states (144 atoms): 331 s on one H100.", "HSE06 relaxation of the perfect supercell, and band edges in the primitive cell, in our DFT code (144 atoms): 19 s on one H200.", "HSE06 electron–phonon couplings with the band edges in our DFT code (144 atoms): 83 s on one H100.", "DD-r²SCAN in our DFT code: both charges' relaxations, the points of both curves, and the searches for lower electronic states (144 atoms): 385 s on one H100.", "DD-r²SCAN relaxation of the perfect supercell, and band edges in the primitive cell, in our DFT code (144 atoms): 17 s on one H200.", "HISS in our DFT code: both charges' relaxations, the points of both curves, and the searches for lower electronic states (144 atoms): 476 s on one H100.", "HISS relaxation of the perfect supercell, and band edges in the primitive cell, in our DFT code (144 atoms): 49 s on one H200.", "r²SCAN in our DFT code: both charges' relaxations, the points of both curves, and the searches for lower electronic states (144 atoms): 1,638 s on 32 vCPUs (AMD EPYC 9755).", "r²SCAN relaxation of the perfect supercell, and band edges in the primitive cell, in our DFT code (144 atoms): 20 s on 32 vCPUs (AMD EPYC)."]}